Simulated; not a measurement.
{"series": "Core levels after a step on several surfaces: first WCl₅ dissociates at its bond to Cl; and in this step the fragment gives Cl to the face", "what_changes": "the surface", "about": "These values are gathered from the members' own records, and the series may have further members that aren't given here. A pair of members is compared in the methods that have both. The methods disagree on it if two put it in opposite orders, each by more than any stated margin, and it's otherwise too close to tell if one is within that margin. Signs are counted likewise. A percentage is null where the mean size is within the margin. Agreement between methods doesn't show that they're right.", "quantities": [{"quantity": "W 4f7/2 binding energy from the Fermi level, in eV", "methods_and_checks": ["Plane-wave PAW DFT in VASP 6.6.1, as the difference of total energies with and without a core hole, corrected on a surface for the hole's periodic images. Each functional takes the same structure, which r²SCAN+rVV10 in our DFT code relaxed, mostly from a learned potential's proposal. Each element's binding energies are tied to one measured line, so the functionals' agreement on their size shows little, and it's their changes between members that test them. The runs have a frozen core, and on our test molecules r²SCAN's 2p shifts of Al, Si, P and S were on average 6 to 7% larger than all-electron PySCF's, by up to 0.6 eV, and some metals' were off by as large a share or more. A small shift whose initial- and final-state parts nearly cancel can be off by a larger one. A member with unlike atoms of an element gives the sort that its note names. Unless the quantity names an element, that atom can be of another element from one member to the next, as the one that binds comes first. Outside metals each face has its own zero, its vacuum level, so a change of binding energy between faces includes that of their potentials, and spectra wouldn't show it as it stands. Members can differ in their site and coverage, and their own records have the known errors."], "members": [{"member": "bare Al(111)", "note": "4f7/2 of W in Cl3W, bonded to 3 Cl, and to 6 Al of the surface; its sort is unchecked against measurements", "r²SCAN": 30.73, "RPBE": 30.79, "PBEsol": 30.79}, {"member": "bare Cu(111)", "note": "4f7/2 of W in Cl3W, bonded to 3 Cl, and to 4 Cu of the surface; its own record has a doubt; its sort is unchecked against measurements", "r²SCAN": 32.08, "RPBE": 32.07, "PBEsol": 32.12}, {"member": "bare Ir(111)", "note": "4f7/2 of W in Cl3W, bonded to 3 Cl, and to 4 Ir of the surface; its sort is unchecked against measurements", "r²SCAN": 32.37, "RPBE": 32.27, "PBEsol": 32.26}, {"member": "bare Mo(110)", "note": "4f7/2 of W in Cl3W, bonded to 3 Cl, and to 3 Mo of the surface; its own record has a doubt; its sort is unchecked against measurements", "r²SCAN": 31.19, "RPBE": 31.22, "PBEsol": 31.24}, {"member": "bare Pt(111)", "note": "4f7/2 of W in Cl3W, bonded to 3 Cl, and to 3 Pt of the surface; its own record has a doubt; its sort is unchecked against measurements", "r²SCAN": 33.14, "RPBE": 33.0, "PBEsol": 32.98}, {"member": "bare Rh(111)", "note": "4f7/2 of W in Cl3W, bonded to 3 Cl, and to 4 Rh of the surface; its own record has a doubt; its sort is unchecked against measurements", "r²SCAN": 32.41, "RPBE": 32.32, "PBEsol": 32.3}, {"member": "bare Ru(0001)", "note": "4f7/2 of W in Cl3W, bonded to 3 Cl, and to 4 Ru of the surface; its sort is unchecked against measurements", "r²SCAN": 32.02, "RPBE": 31.95, "PBEsol": 31.94}, {"member": "bare Ta(110)", "note": "4f7/2 of W in Cl3W, bonded to 3 Cl, and to 4 Ta of the surface; its own record has a doubt; its sort is unchecked against measurements", "r²SCAN": 30.79, "RPBE": 30.85, "PBEsol": 30.89}, {"member": "bare W(110)", "note": "4f7/2 of W in Cl3W, bonded to 3 Cl, and to 4 W of the surface; its own record has a doubt; its sort is unchecked against measurements", "r²SCAN": 31.33, "RPBE": 31.32, "PBEsol": 31.33}], "agreement": {"margin": 0.1, "all methods": {"on_each_member's_sign": {"agree": 9, "disagree": 0}, "on_each_pair's_order": {"agree": 32, "disagree": 0, "too_close_to_tell": 4}}, "RPBE against r²SCAN": {"on_each_member's_sign": {"agree": 9, "disagree": 0}, "on_each_pair's_order": {"agree": 32, "disagree": 0, "too_close_to_tell": 4}, "mean_difference": -0.03, "mean_absolute_difference_as_percent_of_the_mean_size": 0.2, "mean_absolute_difference_in_changes_between_members_as_percent_of_their_mean_size": 9.0}, "PBEsol against r²SCAN": {"on_each_member's_sign": {"agree": 9, "disagree": 0}, "on_each_pair's_order": {"agree": 32, "disagree": 0, "too_close_to_tell": 4}, "mean_difference": -0.0233, "mean_absolute_difference_as_percent_of_the_mean_size": 0.2, "mean_absolute_difference_in_changes_between_members_as_percent_of_their_mean_size": 11.3}}}, {"quantity": "Cl 2p3/2 binding energy from the Fermi level, in eV", "methods_and_checks": ["Plane-wave PAW DFT in VASP 6.6.1, as the difference of total energies with and without a core hole, corrected on a surface for the hole's periodic images. Each functional takes the same structure, which r²SCAN+rVV10 in our DFT code relaxed, mostly from a learned potential's proposal. Each element's binding energies are tied to one measured line, so the functionals' agreement on their size shows little, and it's their changes between members that test them. The runs have a frozen core, and on our test molecules r²SCAN's 2p shifts of Al, Si, P and S were on average 6 to 7% larger than all-electron PySCF's, by up to 0.6 eV, and some metals' were off by as large a share or more. A small shift whose initial- and final-state parts nearly cancel can be off by a larger one. A member with unlike atoms of an element gives the sort that its note names. Unless the quantity names an element, that atom can be of another element from one member to the next, as the one that binds comes first. Outside metals each face has its own zero, its vacuum level, so a change of binding energy between faces includes that of their potentials, and spectra wouldn't show it as it stands. Members can differ in their site and coverage, and their own records have the known errors."], "members": [{"member": "bare Al(111)", "note": "2p3/2 of Cl, bonded to 2 Al of the surface; its sort is unchecked against measurements", "r²SCAN": 199.1, "RPBE": 199.08, "PBEsol": 199.12}, {"member": "bare Cu(111)", "note": "2p3/2 of Cl, bonded to 3 Cu of the surface; its sort is unchecked against measurements", "r²SCAN": 198.26, "RPBE": 198.34, "PBEsol": 198.38}, {"member": "bare Ir(111)", "note": "2p3/2 of Cl, bonded to 3 Ir of the surface; its sort is unchecked against measurements", "r²SCAN": 198.59, "RPBE": 198.68, "PBEsol": 198.74}, {"member": "bare Mo(110)", "note": "2p3/2 of Cl, bonded to 3 Mo of the surface; its own record has a doubt; its sort is unchecked against measurements", "r²SCAN": 199.28, "RPBE": 199.32, "PBEsol": 199.36}, {"member": "bare Pt(111)", "note": "2p3/2 of Cl, bonded to 3 Pt of the surface; its own record has a doubt; its sort is unchecked against measurements", "r²SCAN": 198.3, "RPBE": 198.4, "PBEsol": 198.45}, {"member": "bare Rh(111)", "note": "2p3/2 of Cl, bonded to 3 Rh of the surface; its own record has a doubt; its sort is unchecked against measurements", "r²SCAN": 198.53, "RPBE": 198.61, "PBEsol": 198.67}, {"member": "bare Ru(0001)", "note": "2p3/2 of Cl, bonded to 3 Ru of the surface; its sort is unchecked against measurements", "r²SCAN": 198.84, "RPBE": 198.92, "PBEsol": 198.98}, {"member": "bare Ta(110)", "note": "2p3/2 of Cl, bonded to 3 Ta of the surface; its own record has a doubt; its sort is unchecked against measurements", "r²SCAN": 199.7, "RPBE": 199.72, "PBEsol": 199.74}, {"member": "bare W(110)", "note": "2p3/2 of Cl, bonded to 3 W of the surface; its own record has a doubt; its sort is unchecked against measurements", "r²SCAN": 199.59, "RPBE": 199.62, "PBEsol": 199.66}], "agreement": {"margin": 0.1, "all methods": {"on_each_member's_sign": {"agree": 9, "disagree": 0}, "on_each_pair's_order": {"agree": 33, "disagree": 0, "too_close_to_tell": 3}}, "RPBE against r²SCAN": {"on_each_member's_sign": {"agree": 9, "disagree": 0}, "on_each_pair's_order": {"agree": 33, "disagree": 0, "too_close_to_tell": 3}, "mean_difference": 0.0556, "mean_absolute_difference_as_percent_of_the_mean_size": 0.0, "mean_absolute_difference_in_changes_between_members_as_percent_of_their_mean_size": 7.1}, "PBEsol against r²SCAN": {"on_each_member's_sign": {"agree": 9, "disagree": 0}, "on_each_pair's_order": {"agree": 33, "disagree": 0, "too_close_to_tell": 3}, "mean_difference": 0.101, "mean_absolute_difference_as_percent_of_the_mean_size": 0.1, "mean_absolute_difference_in_changes_between_members_as_percent_of_their_mean_size": 9.0}}}, {"quantity": "shift from the substrate's own line, of a surface atom that the species has changed, in eV", "methods_and_checks": ["Plane-wave PAW DFT in VASP 6.6.1, as the difference of total energies with and without a core hole, corrected on a surface for the hole's periodic images. Each functional takes the same structure, which r²SCAN+rVV10 in our DFT code relaxed, mostly from a learned potential's proposal. Each element's binding energies are tied to one measured line, so the functionals' agreement on their size shows little, and it's their changes between members that test them. The runs have a frozen core, and on our test molecules r²SCAN's 2p shifts of Al, Si, P and S were on average 6 to 7% larger than all-electron PySCF's, by up to 0.6 eV, and some metals' were off by as large a share or more. A small shift whose initial- and final-state parts nearly cancel can be off by a larger one. A member with unlike atoms of an element gives the sort that its note names. Unless the quantity names an element, that atom can be of another element from one member to the next, as the one that binds comes first. Outside metals each face has its own zero, its vacuum level, so a change of binding energy between faces includes that of their potentials, and spectra wouldn't show it as it stands. Members can differ in their site and coverage, and their own records have the known errors."], "members": [{"member": "bare Al(111)", "note": "2p3/2 of surface Al bonded to 3 Al, and to 2 Cl and W of the species; its sort is unchecked against measurements", "r²SCAN": 0.65, "RPBE": 0.66, "PBEsol": 0.66}, {"member": "bare Cu(111)", "note": "2p3/2 of surface Cu bonded to 9 Cu, and to Cl of the species; its sort is unchecked against measurements", "r²SCAN": -0.23, "RPBE": -0.23, "PBEsol": -0.23}, {"member": "bare Ir(111)", "note": "4f7/2 of surface Ir bonded to 9 Ir, and to W of the species; its sort is unchecked against measurements", "r²SCAN": -0.12, "RPBE": -0.14, "PBEsol": -0.15}, {"member": "bare Mo(110)", "note": "3d5/2 of surface Mo bonded to 10 Mo, and to W and Cl of the species; its own record has a doubt; its sort is unchecked against measurements", "r²SCAN": -0.25, "RPBE": -0.26, "PBEsol": -0.26}, {"member": "bare Pt(111)", "note": "4f7/2 of surface Pt bonded to 9 Pt, and to Cl of the species; its own record has a doubt; its sort is unchecked against measurements", "r²SCAN": -0.12, "RPBE": -0.14, "PBEsol": -0.14}, {"member": "bare Rh(111)", "note": "3d5/2 of surface Rh bonded to 9 Rh, and to W of the species; its own record has a doubt; its sort is unchecked against measurements", "r²SCAN": 0.03, "RPBE": -0.01, "PBEsol": -0.04}, {"member": "bare Ru(0001)", "note": "3d5/2 of surface Ru bonded to 9 Ru, and to W of the species; its sort is unchecked against measurements", "r²SCAN": -0.26, "RPBE": -0.26, "PBEsol": -0.26}, {"member": "bare Ta(110)", "note": "4f7/2 of surface Ta bonded to 10 Ta, and to Cl of the species; its own record has a doubt; its sort is unchecked against measurements", "r²SCAN": 0.48, "RPBE": 0.44, "PBEsol": 0.45}, {"member": "bare W(110)", "note": "4f7/2 of surface W bonded to 10 W, and to Cl of the species; its own record has a doubt; its sort is unchecked against measurements", "r²SCAN": -0.18, "RPBE": -0.17, "PBEsol": -0.16}], "agreement": {"margin": 0.1, "all methods": {"on_each_member's_sign": {"agree": 8, "disagree": 0, "too_close_to_tell": 1}, "on_each_pair's_order": {"agree": 24, "disagree": 0, "too_close_to_tell": 12}}, "RPBE against r²SCAN": {"on_each_member's_sign": {"agree": 8, "disagree": 0, "too_close_to_tell": 1}, "on_each_pair's_order": {"agree": 25, "disagree": 0, "too_close_to_tell": 11}, "mean_difference": -0.0122, "mean_absolute_difference_as_percent_of_the_mean_size": 6.5, "mean_absolute_difference_in_changes_between_members_as_percent_of_their_mean_size": 6.4}, "PBEsol against r²SCAN": {"on_each_member's_sign": {"agree": 8, "disagree": 0, "too_close_to_tell": 1}, "on_each_pair's_order": {"agree": 24, "disagree": 0, "too_close_to_tell": 12}, "mean_difference": -0.0144, "mean_absolute_difference_as_percent_of_the_mean_size": 8.2, "mean_absolute_difference_in_changes_between_members_as_percent_of_their_mean_size": 8.7}}}]}